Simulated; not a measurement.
{"formula": "KSrNpO4", "space_group": "I4mm", "property": "magnetic ground state among collinear orders", "method": {"name": "r²SCAN+U (U = 1 eV on Np)", "program": "dft", "known_error": "Our tests don't give its error for the magnetic order of a compound of Np or Pu, and it can choose the wrong order, or give one to a crystal that really has none."}, "notes": ["The moments are spins alone, and a site's is that within a sphere whose radius is about 0.4 of its atom's shortest bond.", "A label such as O1 counts that element's sites, in the structure's order.", "The values with spin–orbit coupling rest on a further run, with no atom moved and the spins started along c. All the others leave it out. A small change in an actinide's spin doesn't show that the coupling matters little.", "The moments on neptunium are the spins alone, without the orbital moment, which opposes the spin and is usually as large or larger. The real moments on neptunium, and their order, may be quite different, or they may vanish.", "With spin–orbit coupling a gap in r²SCAN+U is usually too narrow, so it needn't be nearer the real one than the gap without."], "caution": "Some of these results are doubtful; see the notes after them.", "structure": {"cell": {"a": 4.393, "c": 12.597}, "sites": [["K", "2a", 0, 0, 0], ["Sr", "2a", 0, 0, 0.2873], ["Np", "2a", 0, 0, 0.6423], ["O", "2a", 0, 0, 0.4819], ["O", "2a", 0, 0, 0.801], ["O", "4b", 0, 0.5, 0.158]], "relaxed_in": "r²SCAN+U (U = 1 eV on Np)", "starting_structure": "a calculated one from the Alexandria database"}, "values": {"magnetic_order": "antiferromagnetic", "kind_of_order_is_decided_in_this_method": true, "net_moment_μB_per_formula_unit": 0.0, "site_moments_μB": {"Np": [1.73, -1.73], "O1": [0.08, -0.08], "O2": [0.1, -0.1]}, "with_spin_orbit": {"sizes_of_spin_moments_μB": {"Np": 1.63}}, "without_it_on_the_same_k_points": {"sizes_of_spin_moments_μB": {"Np": 1.73}}, "list_of_orders": [{"order": "the ground state's order (spins opposed in all of the Np–Np pairs at 4.39 Å and half at 7.03 Å)", "energy_meV_per_magnetic_atom": -0.8}, {"order": "spins opposed in half of the Np–Np pairs at 4.39 Å and 3/4 at 7.03 Å", "energy_meV_per_magnetic_atom": -0.7}, {"order": "spins opposed in 3/4 of the Np–Np pairs at 4.39 Å and half at 7.03 Å", "energy_meV_per_magnetic_atom": -0.7}, {"order": "spins opposed in half of the Np–Np pairs at 4.39 Å and half at 7.03 Å", "energy_meV_per_magnetic_atom": -0.4}, {"order": "parallel spins", "energy_meV_per_magnetic_atom": 0}]}, "ground_state": {"method": "r²SCAN+U", "program": "dft", "energy_above_hull_meV_per_atom": 52}, "notes_on_the_results": {"notes": ["By their coarse meshes of k-points, the list's energies can be several meV off.", "The lowest orders that were compared lie within 1 meV per magnetic atom of each other, so in this method the crystal would order only below about 10 K, if at all, unless other pairs of spins couple more strongly.", "Spins are opposed in all of the Np–Np pairs at 4.39 Å and in none at 6.21 Å. The spins form alternating (110) layers, 3.1 Å apart. The pairs that O bridges at over 140° are Np–O–Np at 4.39 Å (170°), all opposed.", "This is the lowest state found from 11 collinear starts. The list's distances and energies, per Np, are from rougher runs with fewer k-points, on the structure relaxed from parallel spins. With the two compared states relaxed and with the full k-points, this state lies 0.9 meV per Np below parallel spins. The list leaves out further states, from −0.1 up.", "An order of the f orbitals strains the crystal by up to 0.2% and shifts atoms by up to 0.09 Å, which is averaged out in the structure that is given.", "The electrons with a U may settle in several states, and this is the lowest that a search found in this cell. The orbitals with a U have less symmetry than the starting structure, and the atoms were free to follow. A run that starts from free atoms' orbitals, with high parallel spins, ends instead in another insulating state. That lies 20 meV per atom above the lowest state that a search of the orbitals finds, with both on a starting guess that a learned potential had relaxed and DFT hadn't."]}}